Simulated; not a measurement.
{"formula": "MnPd7As2", "space_group": "I4/mmm", "property": "magnetocrystalline anisotropy and orbital moments", "method": {"name": "r²SCAN with spin–orbit coupling, in the projected form, by second variation, summed by tetrahedra", "program": "dft", "known_error": "On 20 ferromagnetic metals in our tests, given their measured structures and orders, it had the measured easy direction for 16 and the anisotropy constant within a factor of two for 10, but another order can reverse its sign. r²SCAN has no unique form for spins that can tilt. On 60 random magnets with small cells, in the DFT code but with smearing, older PAW data and coarser k-meshes, the spin–orbit part in its multicollinear form, which we trust less, differed from the projected form's by a median of 21%, and had the other sign for 6. In the projected form, second variation came within 10% of self-consistent runs for 56 of the 58 of those that had both."}, "notes": ["The anisotropy is for 0 K, and includes the dipolar energy. We haven't tested the orbital moments against measurements.", "An element's sites are numbered as they come in the structure.", "The remaining notes are on the crystal's structure and ground state.", "r²SCAN can give a metal moments that are too large, or that the real one lacks, and can choose the wrong order."], "structure": {"cell": {"a": 3.989, "c": 20.085}, "sites": [["Mn", "2a", 0, 0, 0], ["Pd", "2b", 0, 0, 0.5], ["Pd", "4d", 0, 0.5, 0.25], ["Pd", "8g", 0, 0.5, 0.0971], ["As", "4e", 0, 0, 0.3301]], "relaxed_in": "r²SCAN", "starting_structure": "a calculated one from the Alexandria database"}, "values": {"anisotropy_constant_MJ_per_m3": -0.16, "anisotropy_energy_meV_per_magnetic_atom": -0.16, "easy_plane_at_right_angles_to": "c", "direction_is_clear_of_the_k_point_error": true, "field_that_turns_it_out_of_the_plane_T": 1.2, "spin_magnetisation_T": 0.34, "orbital_moments_μB": {"spins along c": {"Mn": 0.014, "Pd1": 0.007, "Pd2": 0.003, "Pd3": 0.002}, "spins along a": {"Mn": 0.014, "Pd1": 0.007, "Pd2": 0.001, "Pd3": 0.002}}}, "ground_state": {"method": "r²SCAN", "program": "dft", "energy_above_hull_meV_per_atom": 19, "magnetic_order": "ferromagnetic"}, "notes_on_the_results": {"notes": ["Spin–orbit coupling is added to the collinear state by second variation. In r²SCAN the spin moments within atomic spheres are Mn 4.29, Pd1 0.12, Pd3 0.06 μB.", "The spins lie in the plane at right angles to c. Along c they cost 0.155 meV per magnetic atom more, so K = −0.156 MJ/m³, to within about 0.012 from the k-points and how they are summed.", "In meV per magnetic atom, the energy along a less that along c is made of −0.075 from spin–orbit coupling in second variation with smearing, −0.005 from removing the smearing and −0.076 from the dipolar fields between the atoms (without a sample's shape). Half the change in each element's spin–orbit energy is Mn +0.031, Pd −0.108, As −0.003. That splits what two elements cause together equally between them, and would add up to the first part if second order were exact.", "Orbital moments are means over a site's atoms, projected on orthogonalised (Löwdin) atomic orbitals, in second variation, and positive where parallel to the atom's spin.", "As a magnet it has no easy axis, and so no magnetic hardness.", "The dipolar part is summed over the spin density of the run without spin–orbit coupling. It leaves out each atom's field on itself, taking an atom to be all the points that lie nearest to it.", "In its projected form, r²SCAN sees the spin density only along the direction that is being tested, so a tilt of the spins away from that direction has no exchange field.", "The finest k-mesh has 2,304 points. The directions' energies are summed on it by tetrahedra, which have no smearing but converge more slowly with the k-mesh. The density, the spin and orbital moments and the elements' shares have a Gaussian smearing of 0.1 eV. The PAW data and the cutoff, of 528 eV, are the defaults of the DFT code."]}, "run_times": {"this_property": ["r²SCAN single point (10 atoms, 288 k-points, spin-polarised): 23 s on 4 vCPUs (Intel Xeon).", "NumPy and SciPy, dipolar sum over the spin density: 6 s on 4 vCPUs (Intel Xeon).", "r²SCAN single point with force-theorem magnetic anisotropy, continued from the converged state (10 atoms, 288 k-points, 2,304-point k-mesh for the non-self-consistent bands, spin-polarised): 3.2 min on 4 vCPUs (Intel Xeon).", "Together these used 15 vCPU-minutes."]}}